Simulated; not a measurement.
{"material": "amorphous Mg₀.₆Hf₀.₄O₁.₄ on GaN", "family": "amorphous insulators on GaN and silicon carbide", "design": {"channel": "GaN", "host": "Mg", "guest": "Hf", "share": 0.4, "nitrogen": 0}, "what": "one cell of amorphous Mg₀.₆Hf₀.₄O₁.₄", "formula": "Hf19Mg28O66", "method": "Quenched from the melt with the learned potential PET-MAD, which also gave the vibrations, and relaxed with its cell in r²SCAN (our DFT code). The gap with vibrations is from one snapshot, so its difference from the gap at rest is noisy. A gap is at Γ. It passes over one filled level for every 20 anions, and up to as many empty ones that are spread over fewer than ten atoms. The optical permittivity is from r²SCAN in VASP.", "check_against_measurements": {"summary": "Barriers for holes were compared with 18 photoemission values from three groups, mostly of simple oxides on GaN. A change of insulator within one group's values was 0.63 eV off, against 1.03 eV for predicting no change, but among the metal oxides alone it was hardly better than predicting no change. Barriers for electrons failed the same check (1.6 eV off, no better than no change), and oxynitrides, the interface's own dipole and the other properties are unchecked.", "properties": {"barrier for holes": {"bar": "missed, with an error in a change of 0.63 eV, where 0.5 was allowed and predicting no change gives 1.03", "least_change_taken_as_resolved": "0.65 eV"}}, "failed": {"barrier for electrons": "an error in a change of 1.63 eV, against a bar of 0.50 and 1.60 for predicting no change"}}, "known_limit": "Against 12 measured cases on GaN and SiC, ten of this method's conduction edges were within about 0.8 eV, as often high as low. MgO's was about 3 eV too low, and that of an oxide of Al and Ti 1.5 eV too high. So a change in the barrier for electrons between insulators was no better than predicting none.", "caveats": ["By our own rule, a cell is partly crystallised if its cations' strongest Bragg peak is over half a perfect crystal's. Glassy ones have 0.15 to 0.4 of it, and some lie between.", "The hybrid's gaps of these glasses can miss those of real films by about 2 eV either way. Silica's is 9.9 eV against a measured 8.9 (Afanas'ev and Stesmans, 2000), and MgO's barriers on GaN are 2.3 eV for holes and 0.1 for electrons, against a measured 1.2 and 2.8 (Supardan and colleagues, 2019)."], "quench_ps": 13.8, "partly_crystallised": false, "density_g_cm3": 6.107, "optical_permittivity_zz": 3.437, "gap_ev": {"r2scan": 4.086, "hse06": 5.091, "dielectric_dependent_pbe0": 6.21, "dielectric_dependent_pbe0_with_vibrations": 6.016}, "cations": {"Hf": {"anions_around": 6.158, "median_bond_angstrom": 2.117}, "Mg": {"anions_around": 4.75, "median_bond_angstrom": 2.033}}, "largest_force_left_ev_angstrom": 0.033, "structure_from_learned_potential": {"lattice_angstrom": [[11.175, 0.0, 0.0], [0.0, 11.175, 0.0], [0.0, 0.0, 11.175]], "sites_fractional": [["O", 0.6791, 0.0219, 0.2688], ["O", 0.8241, 0.1598, 0.9523], ["O", 0.2349, 0.2482, 0.9441], ["Hf", 0.5349, 0.1961, 0.6819], ["O", 0.6139, 0.3051, 0.1892], ["Mg", 0.2942, 0.937, 0.2726], ["Mg", 0.7663, 0.7937, 0.8469], ["O", 0.2207, 0.3905, 0.7478], ["Mg", 0.7423, 0.3787, 0.274], ["Mg", 0.3411, 0.9805, 0.6587], ["Mg", 0.6055, 0.9944, 0.9262], ["O", 0.3633, 0.2636, 0.1233], ["O", 0.0238, 0.4624, 0.6372], ["O", 0.8596, 0.3542, 0.4386], ["O", 0.3557, 0.6094, 0.7365], ["Mg", 0.103, 0.0675, 0.4437], ["Hf", 0.1653, 0.4263, 0.9166], ["Mg", 0.8381, 0.5586, 0.0521], ["O", 0.2408, 0.9421, 0.8129], ["Mg", 0.6577, 0.4462, 0.8548], ["O", 0.6372, 0.4641, 0.3952], ["Hf", 0.0612, 0.278, 0.6792], ["Hf", 0.0869, 0.8072, 0.4944], ["Hf", 0.1813, 0.57, 0.66], ["O", 0.5186, 0.3337, 0.8111], ["O", 0.4268, 0.1259, 0.342], ["O", 0.0847, 0.1092, 0.7544], ["O", 0.0055, 0.3328, 0.8521], ["Hf", 0.0625, 0.93, 0.7391], ["O", 0.7002, 0.953, 0.5155], ["O", 0.862, 0.2442, 0.1957], ["O", 0.053, 0.8767, 0.9288], ["Hf", 0.7318, 0.8591, 0.1691], ["O", 0.8221, 0.7112, 0.1453], ["O", 0.3906, 0.1312, 0.7742], ["O", 0.8214, 0.6, 0.4946], ["Mg", 0.026, 0.6951, 0.9486], ["O", 0.7758, 0.4585, 0.7273], ["Hf", 0.2026, 0.1831, 0.1184], ["O", 0.1019, 0.718, 0.1078], ["O", 0.8655, 0.6549, 0.893], ["Hf", 0.5588, 0.0081, 0.4097], ["O", 0.94, 0.1251, 0.3987], ["O", 0.3651, 0.384, 0.3406], ["O", 0.2282, 0.5322, 0.2172], ["Mg", 0.2998, 0.7734, 0.7835], ["Mg", 0.8153, 0.1219, 0.7759], ["Hf", 0.7911, 0.7931, 0.5086], ["Hf", 0.7333, 0.4429, 0.5587], ["O", 0.436, 0.8292, 0.6752], ["O", 0.9013, 0.211, 0.6558], ["O", 0.7547, 0.9193, 0.997], ["Mg", 0.2246, 0.8974, 0.9885], ["O", 0.1675, 0.9616, 0.5738], ["Hf", 0.3153, 0.2422, 0.4295], ["Mg", 0.4235, 0.2365, 0.9376], ["O", 0.9342, 0.7706, 0.3769], ["O", 0.4186, 0.6233, 0.3959], ["Mg", 0.9779, 0.5143, 0.4757], ["Mg", 0.3925, 0.4287, 0.7094], ["O", 0.5879, 0.8315, 0.8508], ["O", 0.1648, 0.2206, 0.5356], ["Mg", 0.6859, 0.2441, 0.0445], ["O", 0.1475, 0.7579, 0.6795], ["Mg", 0.5017, 0.1786, 0.1833], ["Hf", 0.0005, 0.285, 0.3177], ["O", 0.4853, 0.0502, 0.5723], ["O", 0.4612, 0.6042, 0.1407], ["O", 0.7735, 0.3954, 0.9901], ["O", 0.6705, 0.2646, 0.5715], ["O", 0.0769, 0.3221, 0.1495], ["Mg", 0.8136, 0.6374, 0.3079], ["O", 0.1701, 0.1785, 0.3096], ["Hf", 0.4733, 0.4727, 0.4624], ["O", 0.8758, 0.4938, 0.2291], ["Mg", 0.597, 0.9241, 0.6745], ["O", 0.0396, 0.1315, 0.0304], ["O", 0.2995, 0.4863, 0.5483], ["Mg", 0.3842, 0.4348, 0.163], ["O", 0.3256, 0.7798, 0.2137], ["O", 0.3011, 0.4936, 0.0016], ["O", 0.4479, 0.8863, 0.3662], ["Mg", 0.2343, 0.5304, 0.3877], ["Mg", 0.8203, 0.1927, 0.5116], ["O", 0.4288, 0.2997, 0.5614], ["O", 0.1332, 0.9073, 0.347], ["Hf", 0.9227, 0.9995, 0.9861], ["O", 0.0826, 0.4309, 0.3672], ["Mg", 0.8421, 0.0828, 0.2607], ["O", 0.6809, 0.763, 0.3422], ["O", 0.0073, 0.4865, 0.018], ["O", 0.5672, 0.8194, 0.1232], ["O", 0.1221, 0.6325, 0.4856], ["O", 0.9442, 0.8572, 0.5943], ["Mg", 0.9278, 0.5111, 0.7961], ["Hf", 0.4899, 0.7301, 0.2719], ["Mg", 0.233, 0.1174, 0.8346], ["Hf", 0.5332, 0.6783, 0.7228], ["O", 0.9079, 0.9511, 0.1674], ["Hf", 0.936, 0.2997, 0.0206], ["O", 0.3325, 0.7607, 0.9575], ["O", 0.5492, 0.1341, 0.014], ["Mg", 0.0182, 0.8239, 0.2267], ["O", 0.5598, 0.52, 0.619], ["O", 0.2549, 0.0129, 0.1152], ["O", 0.1089, 0.5825, 0.8339], ["Mg", 0.5128, 0.7195, 0.9873], ["Hf", 0.275, 0.6547, 0.0983], ["O", 0.8871, 0.9611, 0.8041], ["O", 0.6466, 0.0744, 0.7631], ["Mg", 0.057, 0.503, 0.1907], ["O", 0.5768, 0.5988, 0.8745], ["O", 0.6938, 0.7572, 0.6583]]}, "structure_after_r2scan": {"lattice_angstrom": [[10.968, 0.136, 0.107], [0.136, 11.191, -0.133], [0.107, -0.133, 11.365]], "sites_fractional": [["O", 0.6716, 0.0228, 0.2628], ["O", 0.8219, 0.1633, 0.9505], ["O", 0.2332, 0.2499, 0.95], ["Hf", 0.5293, 0.1946, 0.6799], ["O", 0.594, 0.3229, 0.1719], ["Mg", 0.2914, 0.9343, 0.2639], ["Mg", 0.7711, 0.7971, 0.8426], ["O", 0.2255, 0.3883, 0.7506], ["Mg", 0.7303, 0.3802, 0.2625], ["Mg", 0.3352, 0.9784, 0.6618], ["Mg", 0.6172, 0.0036, 0.917], ["O", 0.3648, 0.2518, 0.1269], ["O", 0.0236, 0.459, 0.6439], ["O", 0.8648, 0.351, 0.4457], ["O", 0.3538, 0.6055, 0.7304], ["Mg", 0.1076, 0.0641, 0.4427], ["Hf", 0.1685, 0.4283, 0.919], ["Mg", 0.84, 0.5619, 0.053], ["O", 0.238, 0.9364, 0.8165], ["Mg", 0.6558, 0.4501, 0.8525], ["O", 0.6327, 0.4516, 0.3953], ["Hf", 0.0677, 0.2747, 0.6847], ["Hf", 0.0885, 0.8045, 0.4924], ["Hf", 0.1777, 0.5695, 0.6626], ["O", 0.5185, 0.3338, 0.8106], ["O", 0.4361, 0.143, 0.3492], ["O", 0.0865, 0.1088, 0.7576], ["O", 0.0072, 0.3364, 0.8577], ["Hf", 0.0594, 0.9286, 0.7373], ["O", 0.6991, 0.9509, 0.5104], ["O", 0.8496, 0.2428, 0.1988], ["O", 0.0433, 0.8772, 0.9179], ["Hf", 0.7418, 0.8547, 0.169], ["O", 0.8588, 0.7165, 0.1512], ["O", 0.3872, 0.1303, 0.7799], ["O", 0.8192, 0.596, 0.4896], ["Mg", 0.0251, 0.6985, 0.9516], ["O", 0.772, 0.462, 0.7224], ["Hf", 0.2029, 0.1812, 0.1214], ["O", 0.1247, 0.7546, 0.0836], ["O", 0.8623, 0.6541, 0.8968], ["Hf", 0.5541, 0.0125, 0.4113], ["O", 0.9389, 0.12, 0.3964], ["O", 0.3583, 0.3993, 0.3342], ["O", 0.1761, 0.5989, 0.2392], ["Mg", 0.2968, 0.7691, 0.7864], ["Mg", 0.8174, 0.127, 0.7753], ["Hf", 0.7928, 0.792, 0.5068], ["Hf", 0.7296, 0.4393, 0.5561], ["O", 0.4345, 0.8257, 0.6768], ["O", 0.9049, 0.2132, 0.6577], ["O", 0.755, 0.9185, 0.0011], ["Mg", 0.2154, 0.8814, 0.9955], ["O", 0.1655, 0.9579, 0.5741], ["Hf", 0.3099, 0.2587, 0.4287], ["Mg", 0.4221, 0.2325, 0.9351], ["O", 0.9383, 0.7708, 0.3791], ["O", 0.4213, 0.6427, 0.4109], ["Mg", 0.9789, 0.5047, 0.4846], ["Mg", 0.3956, 0.4273, 0.7038], ["O", 0.5919, 0.8433, 0.846], ["O", 0.1632, 0.2179, 0.5352], ["Mg", 0.681, 0.2529, 0.0348], ["O", 0.1455, 0.7567, 0.6812], ["Mg", 0.5096, 0.1686, 0.1828], ["Hf", 0.9947, 0.2797, 0.3201], ["O", 0.4811, 0.0457, 0.5761], ["O", 0.4566, 0.5847, 0.1705], ["O", 0.7725, 0.4002, 0.9876], ["O", 0.6704, 0.2619, 0.5734], ["O", 0.069, 0.3177, 0.1546], ["Mg", 0.8257, 0.6378, 0.3093], ["O", 0.1714, 0.1757, 0.3096], ["Hf", 0.4661, 0.485, 0.4588], ["O", 0.8653, 0.4893, 0.2256], ["Mg", 0.5959, 0.9241, 0.6735], ["O", 0.04, 0.1321, 0.026], ["O", 0.2912, 0.4788, 0.5416], ["Mg", 0.4294, 0.412, 0.1643], ["O", 0.3484, 0.7881, 0.1964], ["O", 0.2957, 0.4815, 0.0271], ["O", 0.4472, 0.8929, 0.3606], ["Mg", 0.2238, 0.5345, 0.3849], ["Mg", 0.8243, 0.1893, 0.5165], ["O", 0.427, 0.2982, 0.5598], ["O", 0.137, 0.902, 0.3474], ["Hf", 0.9214, 0.0007, 0.9857], ["O", 0.0853, 0.4215, 0.3676], ["Mg", 0.8385, 0.0815, 0.2606], ["O", 0.6871, 0.7618, 0.3368], ["O", 0.0126, 0.4893, 0.0256], ["O", 0.5888, 0.7859, 0.1195], ["O", 0.1126, 0.6276, 0.4961], ["O", 0.9421, 0.8555, 0.5941], ["Mg", 0.924, 0.51, 0.7964], ["Hf", 0.4975, 0.7277, 0.2734], ["Mg", 0.228, 0.1083, 0.8509], ["Hf", 0.5342, 0.6769, 0.7167], ["O", 0.9129, 0.9536, 0.1644], ["Hf", 0.9366, 0.2991, 0.0208], ["O", 0.3381, 0.7491, 0.9553], ["O", 0.5537, 0.1353, 0.0116], ["Mg", 0.0244, 0.814, 0.2223], ["O", 0.5548, 0.5178, 0.6147], ["O", 0.2544, 0.0108, 0.1094], ["O", 0.1096, 0.5827, 0.8374], ["Mg", 0.5174, 0.741, 0.9711], ["Hf", 0.2822, 0.6502, 0.1061], ["O", 0.8795, 0.9632, 0.8021], ["O", 0.6484, 0.0784, 0.7575], ["Mg", 0.0493, 0.494, 0.1965], ["O", 0.575, 0.6061, 0.8679], ["O", 0.6937, 0.7555, 0.6534]]}, "run_times": ["r²SCAN and HSE06 on the channel's crystal in our DFT code (4 atoms): 11 s on 16 vCPUs (Intel Xeon).", "melt, quench and vibrations of the glass with PET-MAD, 6 runs (113 atoms): 3,678 to 3,972 s each on 4 vCPUs (AMD EPYC).", "r²SCAN relaxation of the glass in our DFT code, 6 runs (113 atoms): 161 to 482 s each on 16 vCPUs (AMD EPYC, Intel Xeon).", "levels of the glass in our DFT code, once with HSE06 and twice with dielectric-dependent PBE0, 6 runs (113 atoms): 420 to 601 s each on 16 vCPUs (AMD EPYC).", "melt and quench of the insulator on the channel with PET-MAD, 10 runs (297 atoms): 685 to 2,329 s each on 16 vCPUs (AMD EPYC, Intel Xeon).", "r²SCAN relaxation of the stack in our DFT code, 10 runs (387 atoms): 509 to 1,130 s each on 16 vCPUs (Intel Xeon)."]}